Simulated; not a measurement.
{"subject": "Diffusion of one Bi adatom on Mg(0001)", "series": ["Adatoms on Mg(0001), in which the adatom changes", "Bi adatoms on metals' close-packed faces, in which the substrate's metal changes"], "substrate": "The cell has Mg₆₄ and one adatom, in 12.71 × 12.71 Å at 60°, and is 23.2 Å high. It was cut from the hcp crystal (a = 3.177 Å in r²SCAN+rVV10, and r²SCAN+rVV10's c/a of 1.618), with close-packed rows along x, and its lowest 32 atoms are held. The clean slab was relaxed in each semilocal method, also from one random shake, which found nothing lower by over 0.02 eV. No other reconstruction was tried, whatever the real face does.", "method": {"r²SCAN+rVV10": "Plane-wave PAW in the DFT code, with a cutoff of 450 eV (the middle of a smooth one), 3 × 3 k-points centred on Γ, Gaussian smearing of 0.15 eV extrapolated to zero, and a dipole correction. Sites and saddles were run without spin, unless a test of each found a lower magnetic state. Each site and saddle is converged to 0.03 eV/Å on DFT's own forces, and each saddle's DFT curvature along its path is negative or nearly zero, unless a doubt says otherwise. Forces had an SCF tolerance of 1e-6 eV an atom, which is looser than the default. Each energy had the default, and the program's search for lower electronic states.", "PBEsol": "Converged in the same way at its own lattice constant (-0.0%), with a cutoff of 420 eV. Its points began at r²SCAN+rVV10's, and it had no search of its own for other sites or paths.", "RPBE": "Converged in the same way at its own lattice constant (+1.7%), with a cutoff of 420 eV. Its points began at r²SCAN+rVV10's, and it had no search of its own for other sites or paths.", "search": "The learned potential PET-MAD-S v1.6.0, corrected to this case's 15 r²SCAN+rVV10 points, proposed the structures. From 6 unlike places it found 1 site and traced 2 paths between sites, and 6 exchanges with one surface atom, of which DFT followed the lowest if it came within about 0.6 eV of the hops. Every energy here is DFT's, but which sites a saddle joins, and the stability of each point in other directions, rest on that corrected potential. An exchange that DFT didn't follow can still end far below the adatom's lowest site.", "left_out": "The energies have no zero-point or thermal part, and no spin–orbit coupling. The cell is neutral, and the surface has no defects but those named."}, "known_errors": ["Against 87 measured barriers on flat faces, mostly of metals, r²SCAN+rVV10's median error is 26% (0.08 eV), more often too high than too low, which misses our mark of 20%. Between cases that share an adatom or a substrate and differ by over 0.1 eV, it has the right order in 169 of 186 pairs, with a mean error of 47% of the mean difference. The measurements have errors too, and those of different laboratories sometimes differ severalfold. On the 67 that all three have, the median errors are 25% in r²SCAN+rVV10, 26% in PBEsol and 19% in RPBE.", "Against 26 measured adsorption energies of metal atoms, nearly all on metals, r²SCAN+rVV10's median error is 26% (0.53 eV; always guessing the measured median gives 15%), and it binds too strongly in 21. That misses our mark of 10%.", "A harder search from other starts, begun on another potential, was made for 24 random cases of this sort. It changed none of 31 barriers by over 0.03 eV, and 2 more had a value in only one of the searches. Rearranged structures are only met by chance, and it met one over 0.1 eV below the usual search's lowest in 1 of those cases. In one its lowest site was 1.6 eV (20%) higher.", "In 15 random cases on flat metals, two more layers with a finer k-mesh and more vacuum changed barriers by a mean of 0.01 eV (2% of their mean size) and at most 0.03 eV, and adsorption energies by a mean of 0.04 eV (1% or less of their mean size) and at most 0.14 eV. In 1 case the larger cell gave no barrier. In one more the two cells' lowest sites were unlike structures, 2.8 eV apart.", "In 11 random cases on flat metals, a wider cell changed barriers by a mean of 0.01 eV (3% of their mean size) and at most 0.07 eV, and adsorption energies by a mean of 0.04 eV (1% of their mean size) and at most 0.11 eV. In one more the two cells' lowest sites were unlike structures, 1.1 eV apart."], "meanings": "An adsorption energy is from the clean slab and the free atom, and is negative where the atom binds. A barrier for hopping is the highest saddle on the lowest route that was found from the adatom's lowest site to a copy of it, less that site's energy. A structure counts as rearranged, and not as a site, if an atom of the slab has left its place, or if the adatom lies over 2 Å below where it would touch the slab from above (by covalent radii).", "energies_eV": {"barrier for hopping, in the easiest direction": {"r²SCAN+rVV10": 0.088, "PBEsol": 0.097, "RPBE": 0.08}, "adsorption energy": {"r²SCAN+rVV10": -2.754, "PBEsol": -3.113, "RPBE": -2.453}}, "agreement_between_methods": ["The barrier for hopping spans 0.017 eV among these 3 methods, or 19% of their mean size.", "The adsorption energy spans 0.660 eV among these 3 methods, or 24% of their mean size.", "They agree on the sign of each energy that more than one of them gives."], "rates_per_second": {"about": "At 25, 100, 250 and 400 °C, for crossing one copy of that saddle from the site that its barrier counts from, by transition-state theory with no tunnelling or recrossing. Every method takes r²SCAN+rVV10's prefactors, which treat the adatom alone, on a held slab, as a quantum harmonic oscillator. The prefactors haven't been checked against measurements, and an error of 0.1 eV in a barrier changes a rate 49-fold at 25 °C and 5.6-fold at 400 °C.", "hopping, in the easiest direction": {"prefactor": "1.2e12, 1.2e12, 1.2e12, 1.2e12 (from vibrations of 0.9, 1.8 and 2.7 THz at the site, and 1.4 and 2.7 THz across the saddle)", "note": "The barrier is under 3 kT from 100 °C in r²SCAN+rVV10 and RPBE, and from 250 °C in PBEsol. The motion is then no longer by separate hops, and the rate is only a scale.", "r²SCAN+rVV10": "4.0e10, 7.9e10, 1.7e11, 2.7e11", "PBEsol": "2.8e10, 6.0e10, 1.4e11, 2.3e11", "RPBE": "5.4e10, 1.0e11, 2.1e11, 3.1e11", "fastest_over_slowest": "1.9, 1.7, 1.5, 1.3"}}, "routes_in_r²SCAN+rVV10": {"barrier for hopping, in the easiest direction": "Routes of this height span the whole plane. On the corrected potential one of them has 2 moves, of 1.8 and 1.3 Å, and advances by (1.6, -2.8) Å."}, "sites_and_saddles_in_r²SCAN+rVV10": {"lowest site": {"place": "a bridge", "nearest_neighbours_A": "2 Mg at 2.83, 1 Mg at 3.09, 1 Mg at 3.27", "height_over_the_clean_slab's_outermost_atom_A": 2.01, "most_displaced_atom_of_the_slab": "Mg, by 0.26 Å", "adatom's_Hirshfeld_moment_muB": 0.0, "change_in_the_work_function_eV": 0.17, "atoms_around_the_adatom_A": "Bi 0.00 0.00 0.00; Mg -0.76 1.60 -2.20; Mg 1.01 -1.46 -2.20; Mg -2.15 -1.24 -1.83; Mg 2.34 1.35 -1.84; Mg -3.89 1.49 -2.05; Mg -0.66 -4.12 -2.05"}, "saddle of the hop": {"energy_over_the_lowest_site_eV": 0.088, "place": "an fcc hollow (above no atom of the second layer)", "nearest_neighbours_A": "1 Mg at 2.84, 2 Mg at 2.90", "height_over_the_clean_slab's_outermost_atom_A": 2.06, "most_displaced_atom_of_the_slab": "Mg, by 0.19 Å", "adatom's_Hirshfeld_moment_muB": 0.0, "change_in_the_work_function_eV": 0.18, "adatom's_rough_share_of_the_motion_along_the_path": 0.67, "atoms_around_the_adatom_A": "Bi 0.00 0.00 0.00; Mg -1.53 0.89 -2.22; Mg 0.16 -1.97 -2.12; Mg 1.78 0.84 -2.12; Mg -3.03 -1.92 -2.04; Mg 0.15 3.58 -2.04"}}, "clean_surface": {"work_function_eV": {"r²SCAN+rVV10": 3.96, "PBEsol": 3.86, "RPBE": 3.73}}, "free_atom": {"moment_muB": {"r²SCAN+rVV10": 3.0, "PBEsol": 3.0, "RPBE": 3.0}}, "run_times": ["r²SCAN+rVV10 relaxation of a bulk metal in the DFT code (2 atoms): 15 s on 8 vCPUs (AMD EPYC).", "r²SCAN+rVV10 relaxation of a clean slab (64 atoms): 142 s on 16 vCPUs (AMD EPYC).", "search for sites and paths on the learned potential PET-MAD-S v1.6.0 (65 atoms): 322 s on 8 vCPUs (AMD EPYC).", "r²SCAN+rVV10 single points that steer the search in the DFT code, 2 runs (65 atoms): 11 to 18 s each on one H100.", "search for sites and paths on the learned potential PET-MAD-S v1.6.0, corrected to the DFT points so far, 3 runs (65 atoms): 71 to 327 s each on 8 vCPUs (AMD EPYC, Intel Xeon).", "r²SCAN+rVV10 points that settle a minimum, and its search for lower states, in the DFT code, 2 runs (65 atoms): 28 to 46 s each on one H100.", "r²SCAN+rVV10 points that settle a saddle, and its search for lower states, in the DFT code, 2 runs (65 atoms): 31 to 33 s each on one H100.", "r²SCAN+rVV10 single point of a clean slab, with the search for lower states, in the DFT code (64 atoms): 157 s on 16 vCPUs (AMD EPYC).", "r²SCAN+rVV10 states of a free atom in the DFT code (1 atoms): 44 s on 8 vCPUs (AMD EPYC).", "r²SCAN+rVV10 single points for the adatom's vibrations in the DFT code, 2 runs (65 atoms): 20 to 21 s each on one H100.", "PBEsol relaxation of a bulk metal in the DFT code (2 atoms): 7 s on 8 vCPUs (AMD EPYC).", "PBEsol relaxation of a clean slab, 2 runs (64 atoms): 26 to 138 s each on 16 vCPUs (AMD EPYC, Intel Xeon).", "PBEsol single point of a clean slab, with the search for lower states, in the DFT code (64 atoms): 162 s on 16 vCPUs (Intel Xeon).", "PBEsol states of a free atom in the DFT code (1 atoms): 13 s on 8 vCPUs (AMD EPYC).", "PBEsol points that settle a minimum, and its search for lower states, in the DFT code (65 atoms): 22 s on one H100.", "PBEsol points that settle a saddle, and its search for lower states, in the DFT code, 2 runs (65 atoms): 28 to 41 s each on one H100.", "RPBE relaxation of a bulk metal in the DFT code (2 atoms): 7 s on 8 vCPUs (AMD EPYC).", "RPBE relaxation of a clean slab, 2 runs (64 atoms): 17 to 274 s each on 16 vCPUs (AMD EPYC, Intel Xeon).", "RPBE single point of a clean slab, with the search for lower states, in the DFT code (64 atoms): 136 s on 16 vCPUs (AMD EPYC).", "RPBE states of a free atom in the DFT code (1 atoms): 14 s on 8 vCPUs (AMD EPYC).", "RPBE points that settle a minimum, and its search for lower states, in the DFT code (65 atoms): 29 s on one H100.", "RPBE points that settle a saddle, and its search for lower states, in the DFT code, 2 runs (65 atoms): 26 to 50 s each on one H100."]}